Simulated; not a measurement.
{"formula": "CrPd14Ge", "space_group": "P4/mmm", "property": "Bader charges", "method": {"name": "r²SCAN, with Bader's analysis of the density", "program": "our DFT code", "known_error": "In our tests on over 100 crystals, our DFT code's and VASP's mean charges of an element differed by 0.01 e in the median, and by about 0.3 e at most, in perchlorates, where our DFT code's match a calculation with all the electrons."}, "notes": ["Sites are numbered by element in the order of the structure's list, and are given only where an element's atoms differ by 0.05 e or more.", "A Bader charge is not an oxidation state: in a salt it's usually smaller, and in an alloy it also counts how the atoms share the space.", "Our own script averages the atoms' charges, and gives any maximum of the density on a bond between two like atoms of a non-metal or metalloid to those atoms.", "Electrons between the atoms, as in an electride, count as an atom's unless the density has a maximum there.", "The remaining notes are on the crystal's structure and ground state.", "r²SCAN puts the magnetic metals Cr, Fe and Co too low in energy beside many of their compounds, so one that has been made can seem unstable, most of all where that element is among its competing phases.", "r²SCAN can give a metal moments that are too large, or that the real one lacks, and can choose the wrong order."], "structure": {"cell": {"a": 5.545, "c": 7.709}, "sites": [["Cr", "1a", 0, 0, 0], ["Pd", "1b", 0, 0, 0.5], ["Pd", "1d", 0.5, 0.5, 0.5], ["Pd", "2e", 0, 0.5, 0.5], ["Pd", "2f", 0, 0.5, 0], ["Pd", "8r", 0.2507, 0.2507, 0.2435], ["Ge", "1c", 0.5, 0.5, 0]], "relaxed_in": "r²SCAN", "starting_structure": "a calculated one from the Alexandria database"}, "values": {"mean_charges_e": {"Cr": 1.05, "Pd": -0.11, "Ge": 0.52}, "charges_of_unlike_sites_e": {"Pd1": -0.03, "Pd2": -0.03, "Pd3": -0.04, "Pd4": -0.18, "Pd5": -0.13}, "mean_basin_volumes_Å3": {"Cr": 10.5, "Pd": 15.2, "Ge": 13.2}}, "ground_state": {"method": "r²SCAN", "program": "our DFT code", "energy_above_hull_meV_per_atom": 34, "magnetic_order": "ferromagnetic"}, "run_times": {"this_property": ["Our DFT code, r²SCAN single point with Bader charges (16 atoms, 864 k-points, spin-polarised): 1.9 min on 16 vCPUs (AMD EPYC)."]}}